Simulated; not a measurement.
{"material": "amorphous SiO₂/largely crystalline HfO₂ with an oxide layer of 75% Ti and 25% Ga", "family": "dipole layers between amorphous silica and largely crystalline hafnia", "design": {"dopant": "Ga", "codopant": "Ti", "share": 75}, "added_cations_1e14_per_cm2": {"Ga": 1.81, "Ti": 5.44}, "method": "Learned potentials made this structure. NEP89 quenched the two films, and PET-MAD relaxed them, and then, with every mass set to 25 u, melted the middle of the stack at 5000 K, held it at 3200 K for 4.5 ps, cooled it to 1400 K in 9 ps and then to 100 K, and relaxed it. r²SCAN at 500 eV (PAW, Γ point, dipole correction) then relaxed it for up to 12 steps, towards 0.12 eV/Å. Atoms tagged 0 stayed where the potentials put them, and those tagged 2 moved as one body. The undoped stacks' and crystalline oxides' values were calculated beforehand in the DFT code, with the same PAW files. A threshold shift is the vacuum step of a blank, which is the same stack with a layer of HfO₂, less this stack's.", "check_against_measurements": "This method missed its check: for six elements, differences between mean shifts were 0.32 V off, where 0.25 was allowed and predicting no change gives 0.44. That supports a large change's direction, and not its size. The other quantities are unchecked. No measured shift was compared for Ga. Measured with Ti alone, in other stacks: about +0.25 V for 1 nm of its oxide (Maeng et al., Applied Physics Letters 96, 082905, 2010).", "limits": "There is no silicon channel, gate metal or fixed charge, and the layer was put at the interface by hand. The potentials have no explicit long-range electrostatics. PET-MAD's energies favour large dipoles more than r²SCAN's do, so it probably exaggerates differences between layers. The slab's free faces can set its gap. The melt's height is fixed by an assumed volume for each oxide, which the added thickness mostly repeats.", "note": "This is one small glass. Its step scatters from glass to glass by 0.6 to 1.2 V, depending on the layer, so only the mean of many is a prediction. A state's shares are as the DFT code divides it among the atoms, and another division would give other shares.", "zero_of_the_shifts": "The blank only adds HfO₂ to HfO₂, which should shift nothing, yet its vacuum step lies 0.26 ± 0.05 V from that of the stack with no layer, for an unknown cause. So the zero of these shifts is unsure by about that much, and those from the blank were mostly more negative than the measured ones.", "threshold_shift_of_all_cells_V": {"mean": 0.003, "standard_error": 0.065, "cells": 126, "mean_from_the_stack_with_no_layer": 0.259}, "r2SCAN": {"vacuum_step_hafnia_less_silica_eV": -0.931, "slab_gap_eV": 3.366, "highest_filled_state_shares": {"O": 0.96, "Si": 0.0, "Hf": 0.04, "Ti": 0.0, "Ga": 0.0}, "lowest_empty_state_shares": {"O": 0.21, "Si": 0.0, "Hf": 0.04, "Ti": 0.75, "Ga": 0.0}, "threshold_shift_V": -0.898, "largest_force_left_eV_per_angstrom": 0.084, "dopants": {"Ga": {"effective_coordination_number": 3.92, "oxygen_bond_angstrom": 1.843, "share_of_its_oxygens_on_Si": 0.12, "share_of_its_oxygens_on_Hf": 0.75}, "Ti": {"effective_coordination_number": 4.31, "oxygen_bond_angstrom": 1.877, "share_of_its_oxygens_on_Si": 0.23, "share_of_its_oxygens_on_Hf": 0.77}}, "Si_O_Si_bridges": 43, "oxygens_on_one_Si": 10, "O_O_bonds": 0}, "structure_from_the_learned_potentials": {"cell_angstrom": [10.5, 10.5, 29.0], "elements": "O O Si O O Si O O O O Si Si O Si O O Si Si Si O Si O O O Si Si O O O O Si Si O O O O Si O O O O O Si O Si Si O Si O O O O Si O O O O O O O O Si O Si Si Si O O Si O O O O O Hf O O O O O O Hf Hf Hf Hf O Hf Hf O O O O O O O Hf O Hf O O O O O O Hf O Hf Hf O O Hf O Hf O O O O O Hf Hf Hf O O Hf O O O Hf O O O Hf Hf O O Hf O O O O Hf Hf O O O O Ti O O O O Ga O Ti Ti O O O O Ga O Ti O O Ti Ti O", "tags": "10011100110111100111001010010100011010000001010000110001011001111111010121122121211112211111222221211221122211222122111111112222111221221211222211111111111111111111111", "positions_angstrom": [[5.549, 3.474, 10.617], [4.109, 6.675, 7.523], [1.584, 4.051, 8.046], [9.642, 9.267, 11.949], [7.493, 5.2, 11.211], [1.977, 3.172, 10.645], [2.352, 7.379, 5.77], [8.678, 5.124, 7.663], [4.473, 2.202, 12.699], [8.815, 3.348, 9.756], [1.629, 8.667, 6.49], [8.159, 5.98, 12.507], [0.759, 8.002, 13.485], [1.393, 9.077, 9.598], [6.776, 6.943, 16.565], [1.655, 8.47, 8.117], [7.398, 9.168, 8.579], [0.463, 7.827, 15.085], [9.311, 10.073, 10.608], [2.386, 3.64, 12.119], [3.836, 0.393, 6.348], [2.869, 3.189, 7.578], [1.806, 7.031, 15.608], [0.127, 3.354, 7.882], [5.46, 6.408, 12.998], [7.943, 5.652, 6.299], [7.91, 9.407, 5.479], [1.098, 7.989, 10.79], [6.96, 10.434, 7.659], [2.698, 9.974, 9.956], [5.672, 6.67, 7.943], [6.789, 10.482, 6.038], [5.194, 10.15, 5.798], [0.038, 10.011, 9.556], [5.282, 9.336, 15.954], [5.534, 3.272, 6.704], [0.04, 7.915, 12.05], [0.074, 8.82, 6.002], [6.182, 8.06, 8.639], [6.534, 6.389, 6.612], [7.602, 4.289, 5.427], [2.514, 9.981, 6.096], [3.943, 3.288, 6.349], [6.784, 1.57, 12.02], [9.007, 8.393, 6.205], [5.416, 2.041, 11.372], [3.984, 0.674, 7.954], [2.973, 6.073, 6.517], [8.116, 2.613, 7.33], [3.692, 1.853, 5.594], [2.975, 2.095, 10.016], [1.821, 4.401, 9.622], [9.042, 3.619, 8.178], [3.614, 4.779, 5.695], [7.008, 1.477, 5.394], [5.052, 6.035, 11.429], [8.846, 6.849, 5.652], [0.585, 2.39, 10.676], [6.985, 7.035, 12.953], [8.65, 8.45, 7.804], [5.913, 5.393, 8.911], [3.648, 0.718, 9.53], [9.043, 1.058, 11.17], [9.549, 2.61, 10.988], [3.045, 2.723, 13.292], [6.008, 5.04, 10.533], [9.529, 6.666, 11.935], [5.022, 0.8, 10.384], [7.038, 2.917, 6.164], [7.893, 9.579, 10.03], [1.665, 5.462, 7.268], [7.42, 2.627, 14.443], [0.446, 6.057, 23.6], [1.136, 4.786, 17.722], [2.659, 4.174, 19.477], [8.086, 7.798, 21.591], [5.366, 0.803, 21.786], [3.492, 3.683, 14.523], [8.131, 2.546, 23.545], [3.744, 9.506, 19.953], [0.441, 2.557, 23.605], [8.344, 1.198, 15.982], [2.904, 7.731, 19.394], [5.166, 5.688, 17.814], [3.706, 7.806, 15.61], [0.439, 9.559, 23.606], [6.839, 4.297, 23.172], [10.275, 9.509, 17.969], [8.273, 9.766, 16.799], [10.107, 0.993, 17.152], [3.72, 4.108, 17.728], [9.292, 6.101, 20.025], [8.086, 4.295, 21.587], [8.131, 9.543, 23.551], [5.366, 4.302, 21.782], [1.588, 7.808, 23.177], [0.116, 0.805, 21.789], [2.894, 0.863, 19.453], [2.836, 7.814, 21.59], [6.143, 3.815, 18.836], [9.365, 9.375, 19.813], [8.086, 0.794, 21.593], [5.366, 7.806, 21.784], [9.288, 2.964, 19.503], [7.923, 4.46, 19.468], [0.114, 7.807, 21.79], [4.25, 2.553, 22.072], [6.837, 7.798, 23.176], [7.725, 0.118, 14.307], [6.532, 8.918, 18.676], [1.586, 0.807, 23.18], [8.136, 6.042, 23.546], [9.502, 2.552, 22.074], [9.104, 5.018, 17.791], [5.69, 2.551, 23.6], [2.882, 9.559, 23.55], [9.657, 6.946, 15.345], [2.78, 9.969, 15.617], [7.944, 7.863, 19.574], [1.148, 0.84, 15.364], [2.344, 4.573, 15.944], [1.456, 10.318, 18.631], [5.024, 1.925, 15.65], [10.458, 2.974, 17.824], [2.837, 4.305, 21.586], [2.887, 6.058, 23.541], [2.884, 2.56, 23.548], [9.504, 6.051, 22.074], [6.809, 6.212, 19.118], [1.136, 7.814, 18.3], [1.497, 5.968, 19.897], [9.5, 9.554, 22.077], [6.835, 0.798, 23.177], [4.075, 7.587, 17.728], [5.693, 6.051, 23.596], [4.254, 6.054, 22.068], [5.99, 4.164, 16.393], [0.116, 4.302, 21.788], [1.5, 2.539, 19.197], [4.055, 5.971, 19.742], [1.591, 4.305, 23.175], [4.249, 9.555, 22.075], [5.689, 9.55, 23.603], [2.837, 0.812, 21.593], [9.229, 3.178, 16.146], [2.12, 1.508, 13.759], [5.712, 3.475, 14.754], [0.716, 4.413, 14.672], [9.194, 7.583, 17.951], [4.455, 7.384, 13.796], [3.942, 2.622, 20.012], [4.252, 0.367, 16.174], [3.996, 5.855, 16.005], [0.189, 6.226, 18.667], [6.739, 8.812, 16.925], [8.557, 5.116, 13.825], [1.615, 2.515, 16.378], [6.994, 1.678, 17.41], [9.895, 1.488, 14.402], [8.533, 6.356, 16.598], [0.323, 9.299, 15.814], [5.485, 2.563, 17.591], [4.229, 1.066, 17.908], [5.665, 4.932, 13.683], [9.613, 3.694, 14.367], [8.141, 1.355, 13.156], [9.265, 3.107, 12.474]]}, "structure_after_r2SCAN": {"cell_angstrom": [10.5, 10.5, 29.0], "elements": "O O Si O O Si O O O O Si Si O Si O O Si Si Si O Si O O O Si Si O O O O Si Si O O O O Si O O O O O Si O Si Si O Si O O O O Si O O O O O O O O Si O Si Si Si O O Si O O O O O Hf O O O O O O Hf Hf Hf Hf O Hf Hf O O O O O O O Hf O Hf O O O O O O Hf O Hf Hf O O Hf O Hf O O O O O Hf Hf Hf O O Hf O O O Hf O O O Hf Hf O O Hf O O O O Hf Hf O O O O Ti O O O O Ga O Ti Ti O O O O Ga O Ti O O Ti Ti O", "tags": "10011100110111100111001010010100011010000001010000110001011001111111010121122121211112211111222221211221122211222122111111112222111221221211222211111111111111111111111", "positions_angstrom": [[5.485, 3.499, 10.594], [4.109, 6.675, 7.523], [1.584, 4.051, 8.046], [9.609, 9.162, 11.908], [7.491, 5.163, 11.194], [2.011, 3.182, 10.627], [2.352, 7.379, 5.77], [8.678, 5.124, 7.663], [4.509, 2.169, 12.677], [8.819, 3.3, 9.747], [1.629, 8.667, 6.49], [8.183, 5.955, 12.47], [0.805, 7.994, 13.414], [1.408, 9.069, 9.595], [6.81, 6.98, 16.474], [1.655, 8.47, 8.117], [7.398, 9.168, 8.579], [0.503, 7.856, 15.014], [9.324, 10.05, 10.613], [2.456, 3.666, 12.083], [3.836, 0.393, 6.348], [2.869, 3.189, 7.578], [1.85, 7.082, 15.546], [0.127, 3.354, 7.882], [5.507, 6.458, 12.945], [7.943, 5.652, 6.299], [7.91, 9.407, 5.479], [1.117, 7.951, 10.747], [6.96, 10.434, 7.659], [2.709, 9.965, 9.959], [5.672, 6.67, 7.943], [6.789, 10.482, 6.038], [5.194, 10.15, 5.798], [0.054, 10.003, 9.567], [5.31, 9.383, 15.884], [5.534, 3.272, 6.704], [0.062, 7.85, 11.999], [0.074, 8.82, 6.002], [6.182, 8.06, 8.639], [6.534, 6.389, 6.612], [7.602, 4.289, 5.427], [2.514, 9.981, 6.096], [3.943, 3.288, 6.349], [6.858, 1.666, 11.906], [9.007, 8.393, 6.205], [5.434, 2.055, 11.334], [3.984, 0.674, 7.954], [2.973, 6.073, 6.517], [8.116, 2.613, 7.33], [3.692, 1.853, 5.594], [2.984, 2.088, 9.996], [1.841, 4.413, 9.611], [9.042, 3.619, 8.178], [3.614, 4.779, 5.695], [7.008, 1.477, 5.394], [5.071, 6.08, 11.391], [8.846, 6.849, 5.652], [0.618, 2.408, 10.668], [7.043, 7.059, 12.879], [8.65, 8.45, 7.804], [5.913, 5.393, 8.911], [3.657, 0.707, 9.531], [9.135, 1.03, 11.221], [9.582, 2.596, 10.981], [3.093, 2.736, 13.254], [5.998, 5.044, 10.522], [9.586, 6.57, 11.889], [5.036, 0.796, 10.372], [7.038, 2.917, 6.164], [7.893, 9.631, 10.013], [1.665, 5.462, 7.268], [7.438, 2.664, 14.402], [0.472, 6.118, 23.505], [1.176, 4.829, 17.645], [2.69, 4.227, 19.392], [8.112, 7.86, 21.496], [5.392, 0.864, 21.691], [3.543, 3.699, 14.48], [8.156, 2.608, 23.451], [3.772, 9.561, 19.862], [0.467, 2.618, 23.51], [8.356, 1.245, 15.937], [2.939, 7.795, 19.303], [5.205, 5.745, 17.746], [3.746, 7.858, 15.535], [0.465, 9.621, 23.511], [6.864, 4.359, 23.078], [10.304, 9.556, 17.887], [8.318, 9.816, 16.726], [10.13, 1.041, 17.086], [3.752, 4.16, 17.644], [9.317, 6.163, 19.933], [8.112, 4.357, 21.493], [8.156, 9.605, 23.456], [5.391, 4.364, 21.688], [1.614, 7.87, 23.082], [0.142, 0.866, 21.694], [2.923, 0.913, 19.358], [2.862, 7.875, 21.495], [6.172, 3.885, 18.767], [9.393, 9.43, 19.714], [8.112, 0.856, 21.498], [5.391, 7.867, 21.69], [9.329, 3.021, 19.429], [7.962, 4.512, 19.382], [0.14, 7.869, 21.695], [4.276, 2.615, 21.977], [6.863, 7.86, 23.081], [7.694, 0.164, 14.272], [6.561, 8.954, 18.566], [1.612, 0.869, 23.085], [8.161, 6.104, 23.451], [9.527, 2.614, 21.98], [9.136, 5.066, 17.711], [5.715, 2.612, 23.505], [2.908, 9.62, 23.456], [9.701, 6.974, 15.265], [2.809, 10.022, 15.539], [7.973, 7.918, 19.478], [1.172, 0.875, 15.312], [2.399, 4.625, 15.882], [1.51, 10.378, 18.484], [5.077, 1.973, 15.606], [10.504, 3.009, 17.758], [2.863, 4.367, 21.492], [2.913, 6.119, 23.446], [2.91, 2.622, 23.454], [9.529, 6.113, 21.979], [6.852, 6.265, 19.024], [1.163, 7.871, 18.234], [1.522, 6.02, 19.816], [9.525, 9.616, 21.982], [6.861, 0.859, 23.082], [4.098, 7.629, 17.649], [5.719, 6.113, 23.502], [4.28, 6.116, 21.974], [6.04, 4.214, 16.342], [0.141, 4.364, 21.694], [1.536, 2.592, 19.128], [4.086, 6.029, 19.66], [1.617, 4.367, 23.08], [4.275, 9.616, 21.981], [5.714, 9.612, 23.509], [2.862, 0.873, 21.499], [9.265, 3.218, 16.08], [2.135, 1.542, 13.708], [5.749, 3.529, 14.713], [0.768, 4.451, 14.607], [9.219, 7.629, 17.853], [4.515, 7.449, 13.733], [3.982, 2.68, 19.906], [4.284, 0.414, 16.09], [4.047, 5.906, 15.923], [0.223, 6.278, 18.583], [6.789, 8.849, 16.818], [8.553, 5.122, 13.818], [1.652, 2.55, 16.32], [7.033, 1.73, 17.382], [9.895, 1.506, 14.362], [8.564, 6.39, 16.506], [0.344, 9.331, 15.73], [5.516, 2.607, 17.552], [4.258, 1.102, 17.823], [5.698, 4.985, 13.636], [9.67, 3.73, 14.323], [8.141, 1.397, 13.132], [9.3, 3.14, 12.446]]}, "run_times": ["melt and quench of 2 cells with the learned potential PET-MAD, 64 runs (167 atoms): 2,525 to 5,817 s each on 4 vCPUs (AMD EPYC, Intel Xeon).", "r²SCAN relaxation, 128 runs (167 atoms): 104 to 1,191 s each on 16 vCPUs (AMD EPYC, Intel Xeon).", "HSE06 single point, 4 runs (167 atoms): 773 to 1,158 s each on 16 vCPUs (Intel Xeon)."]}